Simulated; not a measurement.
{"property": "core-level binding energies and their shifts (XPS)", "surface": "bare Rh(111)", "species": "SiHCl3 (trichlorosilane), adsorbed whole. 3 of its Cl are each bonded to 1 Rh of the surface.", "structure_from": "r²SCAN+rVV10 in our DFT code relaxed it, after a search with a learned potential. It's the lowest structure found in which the adsorbate stays whole, but the search also met a lower product of a reaction. In that functional it lies at -0.76 eV from the clean slab and the free adsorbate.", "series": ["Core levels after adsorption of the chlorosilanes on bare Rh(111), changing the number of Cl", "Core levels after adsorption of SiHCl3 on the close-packed faces of bare metals, changing the metal"], "slab": "The slab was cut from the bulk crystal, with 4 atomic layers. The lowest 2 are held at the bulk's places. Here its cell has 64 Rh, Si, H and 3 Cl in all, on 0.99 nm², which makes 1.01 of the added species per nm².", "definition": "A binding energy is the energy that takes one electron out of that atom's core shell, with the other electrons relaxed and the nuclei held, as in the main line of an X-ray photoelectron spectrum (XPS). It counts from the Fermi level. For a shift from a gas, the clean face's work function is added. A shift is this line less the other, so that a positive one is a higher binding energy. Its initial-state part is the change in the depth of the shell's Kohn–Sham level without a hole, and its final-state part is the rest, which is negative where the hole is better screened. Satellites, multiplets and vibrations are left out.", "method": "Plane-wave PAW DFT in VASP 6.6.1, in r²SCAN, RPBE and PBEsol, all on that one structure, with a cutoff of 450 eV, real-space projectors, Gaussian smearing of 0.15 eV, a Γ-centred 3×3 mesh, and the Coulomb kernel cut off across the vacuum. The PAW files are Rh, Si_GW, H and Cl_GW. Each energy is the difference of two self-consistent total energies, with and without the hole (ΔSCF). The hole is spherical and has no spin, and the rest of the core is frozen. The runs have no spin. The electron goes to the Fermi level. Our own classical correction, for a charge and its mirror image with the calculated dipole, takes out the repulsion of the hole's periodic images. Charges are Bader's, from critic2, and count the hole's own. They're only a rough guide to a shift, since a hole makes its atom's basin swell, and the border between two atoms of one element moves easily. So a species' gain of Bader electrons overstates what the hole draws from the slab, most of all where its atom is bonded to the surface. A bond here is a distance within about 0.4 Å of the sum of two covalent radii.", "scale": "The calculation gives only differences, so each functional is made to match one measured line of each element, which no shift depends on: Si 2p3/2 at 107.1 eV in SiH4 gas (our estimate from the 107.3 eV that Ozaki et al., 2016 give for Si 2p, which we take for the doublet's centre); Cl 2p3/2 at 207.39 eV in HCl gas (as given by Beach, 1985); Rh 3d5/2 at 307.2 eV from the Fermi level in rhodium (as given by the X-Ray Data Booklet).", "known_errors": "Our lab check was on faces of metals, clean and with atoms or small molecules. r²SCAN missed 19 measured shifts of the substrate's own top atoms by 0.07 eV on average, or 20% of their mean size (RPBE by 0.06 eV and PBEsol by 0.06 eV), and by 0.1 at most, and had the right sign in 15 of the 15 of 0.2 eV or more. It missed 34 binding energies by 0.20 eV on average, or 0.05% (RPBE by 0.26 eV and PBEsol by 0.27 eV), and by 0.7 at most. In a change of those from one species or surface to another it missed by 0.29 eV, or 23% of the changes' mean size. That met our own marks. It had no case like this one, with such a species on this sort of substrate, so these values' errors may be larger. On the molecules by which we chose the PAW files, r²SCAN's shifts differed on average from those of all-electron PySCF, whose whole core relaxes, by 0.18 eV for Si (7%; 6 molecules; 0.11 eV in the final-state part alone) and 0.09 eV for Cl (3%; 7 molecules; 0.03 eV in the final-state part alone). No all-electron calculation has tested the frozen core of Rh. In tests on Al, Cu or Ru, a line moved by 0.02 eV on average and 0.07 at most with the holes twice as far apart, at the same coverage (6 holes, in PBEsol); by 0.01 eV on average and 0.02 at most with a finer k-mesh (6 holes, in PBEsol); by 0.04 eV on average and 0.14 at most with a cutoff of 600 eV and exact projectors (6 holes, in r²SCAN). At the top of a tall species the holes' distance moved one by 0.11 eV. No thicker slab of a metal was tested. No shift of a surface species from a free molecule was checked against measurements, and such a one also has the error of the face's vacuum level. The lines are for this coverage, and include the field of the species in the other cells. In three PBEsol tests outside metals, a quarter of the coverage moved a line by 0.14 to 0.37 eV, or 14 to 27% of the species' change to the vacuum level. A line also depends on its structure: bonds 0.02 Å shorter moved one molecule's Hf 4f by 0.22 eV.", "substrate": {"about": "Its own lines are of a hole in a supercell of 64 atoms of the bulk crystal, at the slab's calculated lattice. The scales' crystals have lattices of their own, so even a pure metal's line can differ a little from the one that sets its scale.", "binding_energy_eV": {"Rh 3d5/2": {"r²SCAN": 307.22, "RPBE": 307.22, "PBEsol": 307.22}}, "clean_face's_work_function_eV": {"r²SCAN": 5.14, "RPBE": 4.97, "PBEsol": 5.29}, "work_function_with_the_species_in_r²SCAN_eV": 4.08}, "lines": [{"line": "Si 2p3/2", "atom": "Si1", "which_is": "Si in SiHCl3, bonded to H and 3 Cl", "atoms_like_it_with_itself": 1, "bond_lengths_ang": {"H": [1.47], "Cl": [2.04, 2.04, 2.04]}, "height_over_the_clean_face's_outermost_heavy_atom_ang": 3.5, "binding_energy_eV": {"r²SCAN": 103.11, "RPBE": 102.84, "PBEsol": 102.75}, "shifts": [{"from": "free SiHCl3's Si bonded to H and 3 Cl", "eV": {"r²SCAN": -1.3, "RPBE": -1.51, "PBEsol": -1.34}, "initial-state_part_in_r²SCAN_eV": 1.25, "final-state_part_in_r²SCAN_eV": -2.55}], "in_r²SCAN": {"bader_charge_without_and_with_the_hole_e": [2.81, 1.9], "species'_gain_of_bader_electrons_with_the_hole": 0.74, "correction_for_the_hole's_images_already_included_eV": -0.02}}, {"line": "Cl 2p3/2", "atom": "Cl2", "which_is": "Cl in SiHCl3, bonded to Si, and to Rh of the surface", "atoms_like_it_with_itself": 3, "bond_lengths_ang": {"Si": [2.04], "surface Rh": [2.8]}, "height_over_the_clean_face's_outermost_heavy_atom_ang": 2.8, "binding_energy_eV": {"r²SCAN": 200.49, "RPBE": 200.38, "PBEsol": 200.27}, "shifts": [{"from": "free SiHCl3's Cl bonded to Si", "eV": {"r²SCAN": -0.97, "RPBE": -1.16, "PBEsol": -1.03}, "initial-state_part_in_r²SCAN_eV": 1.47, "final-state_part_in_r²SCAN_eV": -2.44}], "in_r²SCAN": {"bader_charge_without_and_with_the_hole_e": [-0.73, -0.1], "species'_gain_of_bader_electrons_with_the_hole": 0.44, "correction_for_the_hole's_images_already_included_eV": -0.04}}, {"line": "Rh 3d5/2", "atom": "Rh3", "which_is": "surface Rh bonded to 9 Rh, and to Cl of the species", "atoms_like_it_with_itself": 3, "bond_lengths_ang": {"Rh": "2.67 to 2.72", "species Cl": [2.79]}, "height_over_the_clean_face's_outermost_heavy_atom_ang": 0.0, "binding_energy_eV": {"r²SCAN": 306.77, "RPBE": 306.76, "PBEsol": 306.78}, "shifts": [{"from": "the substrate's own line", "eV": {"r²SCAN": -0.45, "RPBE": -0.46, "PBEsol": -0.44}, "initial-state_part_in_r²SCAN_eV": -0.47, "final-state_part_in_r²SCAN_eV": 0.02}], "in_r²SCAN": {"bader_charge_without_and_with_the_hole_e": [-0.01, -0.12], "correction_for_the_hole's_images_already_included_eV": 0.0}}], "agreement_of_the_functionals": {"shifts_whose_sign_they_agree_on": 3, "shifts_whose_sign_they_disagree_on": 0, "their_mean_span": "0.14 eV, or 15% of the shifts' mean size"}, "clean_face's_top_atoms'_binding_energies_in_r²SCAN_eV": ["Rh bonded to 9 Rh, 0.0 Å deep: 306.79", "Rh bonded to 12 Rh, 2.2 Å deep: 307.41"], "structure": {"about": "In Å, with z along the outward normal. The atoms with lines are numbered, and the rest of the species and the slab's nearest atoms follow.", "cell_ang": [[10.714, 0.0, 0.0], [-5.357, 9.279, 0.0], [0.0, 0.0, 22.0]], "atoms": ["Si1 0.00 0.00 0.00", "Cl2 -1.66 -0.97 -0.67", "Rh3 1.37 -0.79 -3.45", "H 0.00 0.02 1.47", "Cl 1.66 -0.96 -0.67", "Cl 0.00 1.92 -0.70", "Rh 1.35 -2.32 -5.64", "Rh 0.01 -0.01 -5.61", "Rh 2.69 -0.01 -5.64", "Rh 2.70 -3.11 -3.50", "Rh 4.04 -0.78 -3.50", "Rh 0.01 -3.12 -3.50", "Rh 2.71 1.55 -3.50", "Rh -1.35 -0.79 -3.45", "Rh 0.01 1.56 -3.44"]}, "run_times": ["the ground state of a slab in VASP, in PBEsol and then RPBE and then r²SCAN (69 atoms): 1,677 s on 16 vCPUs (Intel Xeon).", "a core hole of a slab in VASP, in PBEsol and then RPBE and then r²SCAN, 3 runs (69 atoms): 2,577 to 3,297 s each on 16 vCPUs (AMD EPYC, Intel Xeon)."]}